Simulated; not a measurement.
{"formula": "Ti3Te4", "space_group": "C2/m", "property": "a calculation that gave no result", "of": {"calculation": "a swap", "settings": {"elements": "metals"}}, "method": {"name": "a swap, for the crystal as relaxed in r²SCAN+rVV10", "program": "dft"}, "notes": ["Those differ slightly, which adds to the error of any difference between the runs, and can by itself fail a check.", "The remaining notes are on the crystal's structure and ground state.", "r²SCAN+rVV10 can give a metal moments that are too large, or that the real one lacks, and can choose the wrong order."], "structure": {"cell": {"a": 14.501, "b": 3.855, "c": 6.981, "beta": 117.95}, "sites": [["Ti", "2a", 0, 0, 0], ["Ti", "4i", 0.2505, 0, 0.298], ["Te", "4i", 0.1091, 0, 0.4516], ["Te", "4i", 0.3635, 0, 0.0312]], "relaxed_in": "r²SCAN+rVV10", "starting_structure": "a calculated one from the Materials Project"}, "ground_state": {"method": "r²SCAN+rVV10", "program": "dft", "energy_above_hull_meV_per_atom": 0, "magnetic_order": "ferrimagnetic"}, "notes_on_the_results": {"notes": ["The calculation didn't finish."]}, "run_times": {"this_calculation": ["The learned potential PET-OMat, relaxations of a supercell with an antisite pair (56 atoms, 6 defect positions): 35 s on 16 vCPUs (AMD EPYC).", "r²SCAN+rVV10 relaxation in a fixed cell, with its SCF unconverged, 3 runs (56 atoms, 18 k-points, spin-polarised): from 22 min to 2.0 h (8 steps) on 16 vCPUs (AMD EPYC), summing to 3.1 h.", "r²SCAN+rVV10 relaxation in a fixed cell, unfinished, 3 runs (56 atoms, 18 k-points, spin-polarised): 5.0 h each on 32 vCPUs (AMD EPYC), summing to 15 h.", "r²SCAN+rVV10 relaxation in a fixed cell, 3 runs (56 atoms, 18 k-points, spin-polarised): from 15 min (21 steps) to 19 min (23 steps) on 16 vCPUs (AMD EPYC), summing to 51 min.", "r²SCAN+rVV10 single point, 3 runs (spin-polarised): from 2.4 min to 4.0 min (both of those: 56 atoms, 18 k-points) on 16 vCPUs (AMD EPYC), summing to 9.3 min.", "r²SCAN+rVV10 single point (7 atoms, 144 k-points, spin-polarised): 21 s on 4 vCPUs (AMD EPYC).", "r²SCAN+rVV10 single point (56 atoms, 18 k-points, spin-polarised): 14 min on 16 vCPUs (AMD EPYC).", "Together these used 551 vCPU-hours."]}}